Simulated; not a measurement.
{"title": "Diffusion of Cu through Ti, as an interstitial", "series": ["Cu in elemental metals, between the sites", "Guests in Ti, between the sites"], "method": "Plane-wave PAW DFT in our DFT code, in a neutral periodic cell of the ideal crystal, of fixed size, at 0 K, with no zero-point energy or spin–orbit coupling. The learned potential PET-OMat-S 1.0 proposed starting structures, and gives none of the values. r²SCAN relaxed them with quicker settings: a 2×2×2 k-mesh, a smearing of 0.2 eV, coarser grids, larger cores for a host's late metals, and plane waves that fade out around 390 eV. r²SCAN's energies are single points at those structures, on a 6×6×5 mesh (interpolated from a coarser one) with that cutoff at 450 eV and a search for lower electronic and magnetic states, and are extrapolated from a smearing of 0.1 eV to none. PBEsol, RPBE and optB86b-vdW gave single points on the coarse mesh, with spin only where r²SCAN has moments and with those structures stretched to each one's own lattice, and take r²SCAN's correction for the mesh.", "search": "The potential found 7 forms and tried 42 paths between them. r²SCAN then made 19 relaxations, screened the saddles that could matter by single points, and made 16 climbing-image elastic bands, from bent starts. No saddle's vibrations were calculated. The search lets the guest push out a host atom that stays near, but adds no other defect to the ideal crystal. This is diffusion through the perfect lattice, while in a real film grain boundaries are often much faster.", "definitions": "The migration barrier is the highest saddle of the lowest path found on which the guest can travel without end, over the defect's lowest form. The highest saddle over the guest's own element is the solution energy plus the barrier. The guest comes from face-centred cubic Cu. A relaxation volume is by how much the defect would swell the crystal at a fixed shape (which the bulk modulus also assumes), and directions are on the conventional cell's three axes.", "known_errors": "Against measurements, the main method's activation energies, by the lower of both routes, were 24% off on average (0.28 eV, and at worst 56% too low, for Ni in Zr) for 5 fast diffusers in Ti and Zr. Differences between guests in one host were off by 0.26 eV, which is 26% of their mean size, and 6 of the 6 over 0.3 eV had the right sign. That misses our mark for the values. The barrier wasn't checked apart from the other terms. In tests, a final mesh 1.6 times as dense moved 9 barriers by 0.01 eV on average (0.4% of their size, and 0.03 eV at most), and 21 vacancies' formation energies by 0.03 eV on average (1.4% of their size, and 0.13 eV at most). Cells of twice the size moved 14 barriers by 0.09 eV on average (3.0% of their size, and 0.39 eV at most), and 12 vacancies' formation energies by 0.07 eV on average (2.3% of their size, and 0.29 eV at most). VASP in our DFT code's place moved 7 barriers by 0.01 eV on average (0.3% of their size, and 0.02 eV at most), and 4 vacancies' formation energies by 0.01 eV on average (0.3% of their size, and 0.02 eV at most). The search can miss a lower path or form. Of 53 routes that a test searched again, twice as hard and with other potentials, 4 ended with a saddle or a resting form over 0.1 eV lower, and 2 with one that much higher, by up to 23% of the barrier. ", "host": {"name": "Ti", "structure": "hexagonal close-packed", "space_group": "P6_3/mmc (194)", "r²SCAN lattice constants, Å": [2.936, 2.936, 4.639], "r²SCAN bulk modulus, GPa": 117, "supercell": "96 sites, at least 11.74 Å from their images"}, "values": {"migration barrier, eV": {"r²SCAN": 0.26, "PBEsol": 0.28, "RPBE": 0.19, "optB86b-vdW": 0.27}, "solution energy, eV": {"r²SCAN": 1.95, "PBEsol": 1.89, "RPBE": 2.05, "optB86b-vdW": 1.9}, "highest saddle over the guest's own element, eV": {"r²SCAN": 2.21, "PBEsol": 2.17, "RPBE": 2.24, "optB86b-vdW": 2.17}, "highest saddle over the guest on a host's site, eV": {"r²SCAN": 2.02, "PBEsol": 2.04, "RPBE": 2.1, "optB86b-vdW": 2.06}, "directions": "That barrier is for travel in all three dimensions.", "agreement": "r²SCAN, PBEsol, RPBE and optB86b-vdW put the migration barrier from 0.19 to 0.28 eV, a spread of 35% of r²SCAN's value."}, "rates": {"about": "Each is log₁₀ of a rate in s⁻¹, as ν exp(−E/kT) with that functional's energy. ν is 1.2 THz, the frequency in a sine-shaped well of the limiting hop's r²SCAN height, length and mass. That leaves out the entropy and the number of equivalent hops, which can add two or more decades, and an error of 0.1 eV is 0.75 decades at 400 °C. Where the barrier is under a few kT, this law doesn't hold.", "one interstitial's passages over the highest saddle": {"100 °C": {"r²SCAN": 8.6, "PBEsol": 8.2, "RPBE": 9.5, "optB86b-vdW": 8.5}, "400 °C": {"r²SCAN": 10.1, "PBEsol": 9.9, "RPBE": 10.7, "optB86b-vdW": 10.1}, "800 °C": {"r²SCAN": 10.8, "PBEsol": 10.7, "RPBE": 11.2, "optB86b-vdW": 10.8}}}, "the lowest form, in r²SCAN": {"form": "The guest is on a site of Ti, 0.69 Å from its centre. An atom of Ti (2.3 Å from the guest) lies off the sites, 2.19 Å from an atom of Ti.", "guest's nearest atoms' distances, Å": {"Ti": [2.29, 2.48, 2.49, 2.5, 2.52, 2.89, 2.89]}, "guest's moment, μB": 0.0, "relaxation volume, Å³": 12.9, "atoms around the guest (x y z from it, Å)": "Ti -1.99 1.15 0.02; Ti 2.45 0.39 0.02; Ti 0.89 -2.32 0.02; Ti 0.85 -0.49 -2.30; Ti 0.85 -0.49 2.32; Ti 0.86 2.76 0.02; Ti -1.96 -2.12 0.01; Ti -0.59 2.04 -2.34; Ti -2.06 -0.51 -2.34; Ti -2.06 -0.51 2.36; Ti -0.59 2.04 2.36"}, "the highest saddle, in r²SCAN": {"on a hop in which": "the guest moves 2.94 Å, an atom of Ti moves 1.66 Å and an atom of Ti moves 1.66 Å", "guest's nearest atoms' distances, Å": {"Ti": [2.27, 2.33, 2.37, 2.56, 2.62, 2.7, 2.9]}, "guest's moment, μB": 0.0, "relaxation volume, Å³": 14.7, "atoms around the guest (x y z from it, Å)": "Ti 2.04 -0.20 0.97; Ti -2.21 0.09 0.73; Ti -0.48 1.17 -2.00; Ti -0.50 -2.43 0.64; Ti 1.04 -1.60 -1.80; Ti -0.40 2.63 0.48; Ti -0.32 0.92 2.73; Ti -1.88 -1.53 -1.72; Ti 2.42 0.99 -1.67"}, "path": {"about": "Energies here are r²SCAN's with the quicker settings, over form A, which is the lowest with the final ones. These hops can be repeated without end, and each round advances the guest by 2.94 Å along [1 1 0] on average.", "forms": {"A": {"energy, eV": 0.0, "form": "The guest is on a site of Ti, 0.69 Å from its centre. An atom of Ti (2.3 Å from the guest) lies off the sites, 2.19 Å from an atom of Ti."}}, "hops": [{"from": "A", "to": "A", "in which": "the guest moves 2.94 Å, an atom of Ti moves 1.66 Å and an atom of Ti moves 1.66 Å", "top, eV": 0.24}]}, "run_times": ["r²SCAN relaxation of the perfect supercell, in our DFT code (96 atoms): 96 s on 16 vCPUs (AMD EPYC).", "r²SCAN single points at the full cutoff, on the fine mesh with a search for lower electronic states, and on the coarse mesh, in our DFT code, 4 runs (96 to 97 atoms): 703 to 2,199 s each on 16 vCPUs (AMD EPYC).", "single points in PBEsol, RPBE, optB86b-vdW, in our DFT code, 2 runs (96 to 97 atoms): 159 to 896 s each on 8 vCPUs (AMD EPYC).", "relaxations of a reference crystal or molecule in each functional, in our DFT code, 4 runs (1 to 2 atoms): 7 to 13 s each on 8 vCPUs (AMD EPYC).", "a search for forms and paths with the learned potential PET-OMat-S 1.0, which only proposes structures (97 atoms): 255 s on 8 vCPUs (Intel Xeon).", "a stretch of the search for the lowest path, which is many r²SCAN relaxations and elastic bands, in our DFT code, 6 runs (97 atoms): 2,108 to 3,360 s each on 16 vCPUs (AMD EPYC)."]}